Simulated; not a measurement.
{"formula": "YAsS", "space_group": "Pnma", "property": "phonon spectrum", "method": {"name": "harmonic phonons by finite displacements in r²SCAN", "program": "The DFT code for the forces and phonopy 4.13 for the interpolation, with our own scripts for the force constants and sums", "known_error": "In our tests on crystals that r²SCAN makes metals without moments, the entropy at 298 K was typically 2% from the measured one and at worst 13% too low (13 crystals), the highest optical frequency at Γ, without any longitudinal shift, typically 4% and at worst 14% (14), and the zone's boundary wasn't tested."}, "notes": ["The force constants are from frozen waves at 10 distinct wavevectors, on a superlattice that is at least 10 Å across. The softest waves were calculated again with more k-points.", "The electrons are smeared by 0.15 eV, which weakens any anomaly that comes from the Fermi surface.", "The sums over the modes are given whether or not the crystal survives to each temperature, and leave out anharmonicity, thermal expansion and the electrons' part.", "The k-points can move a metal's low modes far: in our tests a denser mesh raised one by half in one metal, and made a large imaginary one real in another.", "An instability that the Fermi surface causes between the calculated wavevectors could be missed, as could a weak one to a uniform strain.", "The Debye temperature is that of a Debye spectrum with the same mean frequency, and can lie far from the usual one, which rests on the sound waves.", "The dispersion's lines are in the reciprocal axes of the conventional cell, and run from Γ up to the wave that doubles the primitive cell. A point with * is interpolated, which is least sure for the lowest branches, and can make a real mode imaginary.", "Wavevectors q are in the reciprocal axes of the conventional cell."], "caution": "Some of these results are doubtful; see the notes after them.", "structure": {"cell": {"a": 17.017, "b": 3.816, "c": 3.847}, "sites": [["Y", "4c", 0.1457, 0.25, 0.2354], ["As", "4c", 0.0013, 0.25, 0.7179], ["S", "4c", 0.313, 0.25, 0.2379]], "relaxed_in": "r²SCAN", "starting_structure": "a calculated one from the Open Quantum Materials Database"}, "values": {"has_imaginary_modes": false, "highest_frequency_cm-1": 303, "optical_frequencies_at_gamma_cm-1": [52, 53, 54, 56, 83, 88, 91, 93, 95, 95, 104, 104, 108, 114, 133, 133, 169, 175, 192, 193, 204, 232, 233, 233, 234, 241, 256, 260, 267, 268, 268, 269, 281], "frequencies_at_zone_boundary_cm-1": {"q = (1/2, 0, 0)": [28, 28, 28, 28, 54, 54, 74, 74, 77, 77, 96, 96, 104, 104, 106, 106, 132, 132, 146, 146, 193, 193, 198, 198, 232, 232, 233, 233, 258, 258, 268, 268, 269, 269, 276, 276], "q = (1/2, 0, 1/2)": [103, 103, 114, 114, 118, 118, 125, 125, 133, 133, 135, 135, 157, 157, 167, 167, 203, 203, 208, 208, 209, 209, 226, 226, 226, 226, 238, 238, 244, 244, 244, 244, 301, 301, 302, 302], "q = (0, 0, 1/2)": [104, 104, 114, 114, 118, 118, 125, 125, 133, 133, 135, 135, 157, 157, 167, 167, 203, 203, 208, 208, 210, 210, 225, 225, 226, 226, 238, 238, 244, 244, 244, 244, 301, 301, 302, 302], "q = (0, 1/2, 0)": [109, 109, 110, 110, 122, 122, 123, 123, 146, 146, 147, 147, 163, 163, 165, 165, 204, 204, 207, 207, 210, 210, 211, 211, 226, 226, 226, 226, 245, 245, 245, 245, 302, 302, 302, 302], "q = (1/2, 1/2, 0)": [110, 110, 110, 110, 122, 122, 122, 122, 147, 147, 147, 147, 164, 164, 164, 164, 205, 205, 205, 205, 211, 211, 211, 211, 226, 226, 226, 226, 245, 245, 245, 245, 302, 302, 302, 302], "q = (0, 1/2, 1/2)": [110, 110, 111, 111, 118, 118, 118, 118, 135, 135, 136, 136, 139, 139, 148, 148, 152, 152, 157, 157, 181, 181, 181, 181, 242, 242, 243, 243, 245, 245, 246, 246, 289, 289, 289, 289], "q = (1/2, 1/2, 1/2)": [111, 111, 111, 111, 118, 118, 118, 118, 136, 136, 136, 136, 142, 142, 142, 142, 156, 156, 156, 156, 181, 181, 181, 181, 243, 243, 243, 243, 245, 245, 245, 245, 289, 289, 289, 289]}, "dispersion_cm-1": {"(ζ, 0, 0)": {"ζ = 0": [0, 0, 0, 52, 53, 54, 56, 83, 88, 91, 93, 95, 95, 104, 104, 108, 114, 133, 133, 169, 175, 192, 193, 204, 232, 233, 233, 234, 241, 256, 260, 267, 268, 268, 269, 281], "ζ = 1/4*": [14, 14, 29, 42, 42, 64, 66, 77, 81, 86, 90, 97, 100, 103, 106, 107, 126, 133, 135, 159, 187, 192, 193, 202, 232, 233, 233, 234, 252, 257, 261, 267, 268, 268, 269, 283], "ζ = 1/2": [28, 28, 28, 28, 54, 54, 74, 74, 77, 77, 96, 96, 104, 104, 106, 106, 132, 132, 146, 146, 193, 193, 198, 198, 232, 232, 233, 233, 258, 258, 268, 268, 269, 269, 276, 276]}, "(0, ζ, 0)": {"ζ = 0": [0, 0, 0, 52, 53, 54, 56, 83, 88, 91, 93, 95, 95, 104, 104, 108, 114, 133, 133, 169, 175, 192, 193, 204, 232, 233, 233, 234, 241, 256, 260, 267, 268, 268, 269, 281], "ζ = 1/4*": [67, 76, 85, 89, 91, 100, 105, 116, 120, 121, 128, 128, 138, 150, 150, 150, 160, 170, 173, 174, 179, 187, 195, 195, 229, 235, 236, 242, 243, 243, 263, 263, 282, 284, 288, 294], "ζ = 1/2": [109, 109, 110, 110, 122, 122, 123, 123, 146, 146, 147, 147, 163, 163, 165, 165, 204, 204, 207, 207, 210, 210, 211, 211, 226, 226, 226, 226, 245, 245, 245, 245, 302, 302, 302, 302]}, "(0, 0, ζ)": {"ζ = 0": [0, 0, 0, 52, 53, 54, 56, 83, 88, 91, 93, 95, 95, 104, 104, 108, 114, 133, 133, 169, 175, 192, 193, 204, 232, 233, 233, 234, 241, 256, 260, 267, 268, 268, 269, 281], "ζ = 1/4*": [60, 79, 88, 88, 95, 97, 108, 111, 113, 120, 126, 130, 136, 138, 153, 159, 161, 163, 167, 173, 175, 186, 214, 217, 230, 233, 235, 235, 236, 246, 260, 262, 275, 278, 288, 295], "ζ = 1/2": [104, 104, 114, 114, 118, 118, 125, 125, 133, 133, 135, 135, 157, 157, 167, 167, 203, 203, 208, 208, 210, 210, 225, 225, 226, 226, 238, 238, 244, 244, 244, 244, 301, 301, 302, 302]}}, "density_of_states": {"bin_width_cm-1": 20, "percent_of_modes": [0, 0, 1, 2, 5, 12, 14, 10, 7, 9, 5, 13, 7, 5, 9, 1]}, "mean_frequency_cm-1": 181, "mean_frequency_by_element_cm-1": {"Y": 147, "As": 150, "S": 246}, "debye_temperature_of_the_mean_frequency_K": 347, "widest_gap_cm-1": 0, "zero_point_energy_meV_per_atom": 33.7, "vibrational_free_energy_meV_per_atom": {"50 K": 33, "100 K": 31, "200 K": 14, "298 K": -13, "600 K": -139, "1000 K": -365}, "vibrational_entropy_J_per_K_mol_atoms": {"50 K": 2.2, "100 K": 9.2, "200 K": 22.0, "298 K": 31.0, "600 K": 47.8, "1000 K": 60.4}, "isochoric_heat_capacity_J_per_K_mol_atoms": {"50 K": 5.7, "100 K": 14.7, "200 K": 21.4, "298 K": 23.3, "600 K": 24.5, "1000 K": 24.8}, "isochoric_specific_heat_at_298_K_J_per_g_K": 0.356, "mean_on_site_force_constant_N_per_m": {"Y": 125, "As": 107, "S": 119}, "rms_displacement_along_one_axis_at_298_K_Å": {"Y": 0.075, "As": 0.079, "S": 0.076}, "rms_displacement_along_one_axis_at_0_K_Å": {"Y": 0.038, "As": 0.041, "S": 0.048}, "rms_displacement_by_axis_at_298_K_Å": {"Y": {"a": 0.08, "b": 0.072, "c": 0.073}, "As": {"a": 0.081, "b": 0.079, "c": 0.078}, "S": {"a": 0.078, "b": 0.074, "c": 0.075}}}, "ground_state": {"method": "r²SCAN", "program": "dft", "energy_above_hull_meV_per_atom": 0, "magnetic_order": "none"}, "notes_on_the_results": {"notes": ["The zone's boundary is listed only where a wave doubles the cell. The softest mode there has 45% of its kinetic energy on Y, 39% on As and 15% on S, and moves the atoms mostly along b.", "The spectrum has no gap wider than 6 cm⁻¹.", "It's calculated as a metal, without LO–TO splitting, so if the real crystal has a gap, the top of each band of modes may be too low.", "The remaining notes are on the crystal's structure and ground state.", "The ground state's bands, in r²SCAN, touch or overlap only slightly, and that functional can close a real gap."]}, "run_times": {"this_property": ["r²SCAN single point, 76 runs: from 17 s (12 atoms, 512 k-points) to 5.0 min (24 atoms, 768 k-points) on 16 vCPUs, summing to 2.5 h.", "phonopy, phonon spectrum and thermal properties from given force constants (12 atoms): 1 s on 4 vCPUs (AMD EPYC).", "phonopy, phonon density of states from given force constants (12 atoms): 1 s on 4 vCPUs (AMD EPYC).", "phonopy, phonon dispersion from given force constants (12 atoms): 2 s on 4 vCPUs (AMD EPYC).", "Together these used 40 vCPU-hours."]}}